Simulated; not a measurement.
{"formula": "MoNi4Cu2", "space_group": "Cmmm", "property": "relaxed structure and formation energy", "method": {"name": "r²SCAN", "program": "dft", "known_error": "On magnetic metals in our tests, it missed measured formation enthalpies by 0.08 eV per atom and volumes by 2% on average. Its competing phases and elements may have used any of our builds. Put on one zero, their energies agreed within 0.13 meV per atom in nine of ten, but about one magnetic run in fifty ended in another state."}, "notes": ["A learned potential took the relaxation's first steps, and DFT finished it. No distortion of lower symmetry was looked for, except any that an order of spins or orbitals brings, so the crystal may be unstable against one.", "The hull is built from a list of measured and predicted phases of these elements, in the same method. Most of those were relaxed by a learned potential and then loosely by DFT, which in a few left the potential's cell as it was.", "In our tests the cohesive energies of 22 transition metals missed by 0.4 eV per atom on average, and a compound carries its elements' errors in proportion.", "The states at the Fermi level are averaged over about 0.1 eV.", "A label such as Ni1 counts that element's sites, in the structure's order.", "The formation energy is relative to bcc Mo, ferromagnetic fcc Ni and fcc Cu.", "Our list of phases has no other structure of this formula, so none was compared."], "caution": "Some of these results are doubtful; see the notes after them.", "values": {"formation_energy_eV_per_atom": 0.071, "energy_above_hull_meV_per_atom": 102, "cohesive_energy_eV_per_atom": 4.51, "band_gap_eV": 0.0, "states_at_fermi_level_per_eV_per_atom": 0.71, "unenhanced_sommerfeld_coefficient_mJ_per_K2_per_mol_of_atoms": 1.67, "density_g_per_cm3": 9.44, "volume_Å3_per_atom": 11.51, "magnetic_order": "ferromagnetic", "kind_of_order_is_decided_in_this_method": false, "net_moment_μB_per_formula_unit": 0.3, "dimensions_of_bonding": 3, "is_polar": false, "nearest_neighbours_Å": {"Cu–Cu": 2.32, "Ni–Cu": 2.35, "Mo–Ni": 2.5}, "neighbours": {"Mo": "10 Ni (2 at 2.50 and 8 at 2.59 Å) and 2 Mo at 2.50 Å [cuboctahedron]", "Ni1": "1 Mo at 2.50 Å, 6 Ni (2 at 2.50 and 4 at 2.60 Å) and 6 Cu (4 at 2.52 and 2 at 2.72 Å)", "Ni2": "1 Cu at 2.35 Å, 7 Ni (1 at 2.47, 2 at 2.50 and 4 at 2.60 Å) and 4 Mo at 2.59 Å [cuboctahedron]", "Cu": "4 Cu (2 at 2.32 and 2 at 2.50 Å) and 7 Ni (1 at 2.35, 4 at 2.52 and 2 at 2.72 Å)"}, "lowest_mixture_of_other_formulas": [{"formula": "MoNi3", "space_group": "Pmmn", "share_of_atoms": 0.571, "formation_energy_eV_per_atom": -0.054, "structure_is_from": "the Materials Project"}, {"formula": "Cu", "share_of_atoms": 0.286}, {"formula": "Ni", "share_of_atoms": 0.143}], "energy_above_that_mixture_meV_per_atom": 102}, "structure": {"cell": {"a": 3.792, "b": 17.008, "c": 2.498}, "sites": [["Mo", "2a", 0, 0, 0], ["Ni", "4i", 0, 0.1468, 0], ["Ni", "4j", 0, 0.4274, 0.5], ["Cu", "4j", 0, 0.2891, 0.5]], "relaxed_in": "r²SCAN", "before_relaxation": {"source": "a calculated one from the Alexandria database", "space_group": "Cmmm", "cell": {"a": 3.829, "b": 17.268, "c": 2.531}, "sites": [["Mo", "2a", 0, 0, 0], ["Ni", "4i", 0, 0.1464, 0], ["Ni", "4j", 0, 0.4277, 0.5], ["Cu", "4j", 0, 0.2895, 0.5]]}}, "notes_on_the_results": {"notes": ["The magnetic order is undecided, since the lowest states are too close to rank with confidence. DFT often gives a metal weak moments that the real one lacks, so this one's may not be real."]}, "run_times": {"relaxation_and_ground_state": ["The learned potential PET-OMat, first guess at the structure, which DFT may not use (7 atoms): 8 s on 4 vCPUs (Intel Xeon).", "r²SCAN single point, 13 runs: from 11 s (7 atoms, 112 k-points, spin-polarised) to 72 s (7 atoms, 378 k-points, spin-polarised, light settings) on 4 vCPUs (Intel Xeon), summing to 6.8 min.", "r²SCAN single point, 4 runs (spin-polarised): from 11 s (14 atoms, 200 k-points, light settings) to 22 s (7 atoms, 1,120 k-points) on 16 vCPUs, summing to 61 s.", "r²SCAN relaxation, 2 runs (7 atoms): 6 s (1,120 k-points, 4 steps) and 12 s (512 k-points, spin-polarised, 5 steps) on 16 vCPUs (AMD EPYC).", "r²SCAN single point with band energies (7 atoms, 1,120 k-points, bands at 462 k-points, spin-polarised): 20 s on 16 vCPUs (AMD EPYC).", "Together these used 54 vCPU-minutes."]}}